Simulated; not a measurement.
{"formula": "Bi2GeO5", "space_group": "Cm", "property": "dielectric response", "method": {"name": "r²SCAN perturbation theory, at 0 K", "program": "dft", "known_error": "In our tests of r²SCAN on salts of Pb or Bi, without spin–orbit coupling, the static permittivity was typically 17% from the measured one and up to 68% (12 crystals), and no electronic permittivity under 10 was compared with a measurement."}, "notes": ["r²SCAN can greatly overstate the polar distortion of a salt of Pb or Bi, and the frequencies and the static permittivity may then be well off.", "The indices and the reflectance, at normal incidence, hold well below the gap and above the vibrations, and the polarisability is by Clausius and Mossotti's relation. A single permittivity is a mean over directions, and the single index and the reflectance follow from the mean electronic permittivity. The principal indices are listed lowest first, and the birefringence is their spread.", "Tensors have x along a and y in the plane of a and b, and a Born tensor is that of the atom at its site's listed position, with a row for each direction of the field. An element's sites are numbered in the structure's order.", "The listed frequencies are harmonic, at Γ and transverse, with each degenerate set given once. Stability away from Γ wasn't calculated.", "The static permittivity is for a cell that keeps its shape, so it leaves out any part from a piezoelectric strain.", "The remaining notes are on the crystal's structure and ground state.", "With spin–orbit coupling a gap in r²SCAN is usually too narrow, so it needn't be nearer the real one than the gap without."], "structure": {"cell": {"a": 7.539, "b": 8.147, "c": 5.646, "beta": 131.39}, "sites": [["Bi", "4b", 0, 0.229, 0], ["Ge", "2a", 0.0919, 0, 0.614], ["O", "2a", 0.4076, 0, 0.8607], ["O", "2a", 0.9104, 0, 0.7181], ["O", "2a", 0.9328, 0, 0.2095], ["O", "4b", 0.1249, 0.233, 0.7007]], "relaxed_in": "r²SCAN", "starting_structure": "a calculated one from the Alexandria database"}, "values": {"static_permittivity": 20.6, "electronic_permittivity": 4.52, "ionic_permittivity": 16.1, "refractive_index": 2.13, "principal_refractive_indices": [1.948, 2.185, 2.235], "birefringence": 0.287, "reflectance_below_the_gap": 0.13, "electronic_polarisability_Å3_per_formula_unit": 16.8, "static_permittivity_tensor": [[19.3, 0, -4.93], [0, 34.6, 0], [-4.93, 0, 7.86]], "electronic_permittivity_tensor": [[4.72, 0, -0.24], [0, 5.0, 0], [-0.24, 0, 3.86]], "born_charges_e": [{"site": "Bi", "mean": 4.08, "tensor": [[4.27, -0.13, -0.25], [0.02, 5.44, -0.35], [-0.32, -0.5, 2.55]]}, {"site": "Ge", "mean": 3.36, "tensor": [[3.12, 0, -0.44], [0, 3.35, 0], [-0.35, 0, 3.63]]}, {"site": "O1", "mean": -2.26, "tensor": [[-1.43, 0, -0.59], [0, -4.12, 0], [-0.45, 0, -1.22]]}, {"site": "O2", "mean": -2.29, "tensor": [[-2.06, 0, 0.88], [0, -3.32, 0], [0.52, 0, -1.5]]}, {"site": "O3", "mean": -2.32, "tensor": [[-1.71, 0, 0.69], [0, -2.81, 0], [0.86, 0, -2.45]]}, {"site": "O4", "mean": -2.33, "tensor": [[-3.22, -0.24, -0.02], [-0.27, -1.99, -0.56], [0.02, -0.38, -1.78]]}], "infrared_active_frequencies_cm-1": [71, 92, 113, 141, 159, 170, 200, 213, 258, 300, 337, 354, 369, 386, 444, 472, 559, 598, 666, 673, 755], "permittivity_that_each_adds": [3.65, 1.97, 0.25, 0.35, 3.15, 1.82, 0.66, 0.06, 0.38, 0.82, 0.02, 0.66, 0.29, 1.03, 0.06, 0.63, 0.04, 0.01, 0.11, 0.08, 0.06], "other_optical_frequencies_cm-1": [], "highest_polar_longitudinal_frequency_cm-1": 782}, "ground_state": {"method": "r²SCAN", "program": "dft", "energy_above_hull_meV_per_atom": 117, "magnetic_order": "none"}, "notes_on_the_results": {"notes": ["Of the 16.1 that the ions add to the mean permittivity, 3.65 comes from the vibration at 71 cm⁻¹ (kinetic energy 75% Bi and 16% Ge), 3.15 from that at 159 cm⁻¹ (50% Bi, 29% O and 21% Ge) and 1.97 from that at 92 cm⁻¹ (65% Bi, 23% O and 12% Ge). The polar vibrations' mean frequency, weighted by what each adds and taken over inverse squares, is 114 cm⁻¹.", "The lowest optical vibration's kinetic energy is 75% Bi and 16% Ge, and the highest one's 92% O.", "The remaining notes are on the crystal's structure and ground state.", "Another structure of this formula, one from the Materials Project in space group Cmc2_1, lies 109 meV per atom below the crystal.", "Without spin–orbit coupling, a wide gap in r²SCAN of an oxide of Bi is typically within about 10% of the measured edge of absorption."]}, "run_times": {"this_property": ["r²SCAN DFPT Γ-point phonons, permittivity and Born charges with their ground state (8 atoms, 5×5×5 k-mesh, further k-points of its own for the field's response): 45 s on 16 vCPUs (Intel Xeon)."]}}